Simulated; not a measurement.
{"series": "regular sites of one stack as traps, in a stack of amorphous HfO₂ on amorphous SiO₂", "what_changes": "its site", "about": "These values are gathered from the members' own records, and the series may have further members that aren't given here. A pair of members is compared in the methods that have both. The methods disagree on it if two put it in opposite orders, each by more than any stated margin, and it's otherwise too close to tell if one is within that margin. Signs are counted likewise. A percentage is null where the mean size is within the margin. Agreement between methods doesn't show that they're right.", "quantities": [{"quantity": "the level 0/−1, in eV over the valence edge of amorphous HfO₂", "methods_and_checks": ["Plane-wave PAW DFT, with waves that fade out about a cutoff of 510 eV and end at 561, the one k-point (¼, ¼, ¼) and 0.01 eV of Gaussian smearing. The meta-GGA r²SCAN and the screened hybrid HSE06 each relaxed all the atoms, at a fixed lattice. Each cell is a periodic stack of 200 to 350 atoms or so, and a charge's images are corrected for in a model of layered dielectrics. Each charge has the lowest form that a search found near that site with the charge kept at the defect. Where a level lies outside the stack's gap, one of its charges is only metastable, and may lie several eV over a form that gives its carrier to the bands. A layer's band edges are calculated apart, in the same functional on a k-mesh, and lined up by the potential at its inner atoms. They are the bulk material's, and lack a thin layer's confinement, though a monolayer's are those of the lone sheet. A crystal's have r²SCAN's shift from spin–orbit coupling, which nothing else has, and a glass's lie in the tails of its bands. Against 10 measured levels of dangling bonds at Si and SiC under SiO₂, HSE06 was 0.58 eV off on average (28% of the gap). That failed our check, as it did no better between like cases than predicting no change. On Si its +1/0 levels were on average 0.31 eV too low (28%), and its 0/−1 levels 0.13 eV too high (12%). On SiC those of a C adatom over a second-layer C, which may not be the measured centre, were 2.01 eV too high (62%). Against 46 measured levels of main-group defects in bulk crystals, placed in the middle of such stacks' channels, HSE06 gave a value for 43, and was 0.13 eV off on average (7% of the gap). That missed our marks, but beat predicting no change between like cases. Against 24 measured levels of transition metals placed likewise, HSE06 was 0.18 eV off on average (13% of the gap). That passed our check. Against 9 measured levels in insulators, which are less surely assigned, HSE06 gave a value for 7, and was 0.54 eV off on average (8% of the insulator's calculated gap), mostly too low. That missed our marks, but beat predicting no change between like cases. Against 36 measured valence offsets at insulators, HSE06 was 0.73 eV off on average (36% of their size), mostly too low. That missed our marks, but beat predicting no change between like cases. HSE06's isotropic hyperfine couplings were a median of 22% from 9 measured ones. That missed our marks, but beat predicting no change between like cases."], "members": [{"member": "a regular Hf atom, as a place where a carrier may trap itself, 1.7 Å into the amorphous HfO₂ from interface 1, amorphous HfO₂ under amorphous SiO₂ (at Hf10, which was bonded to six O)", "HSE06": 5.11, "HISS": 5.77, "TASK": 4.69, "r²SCAN": 4.28}, {"member": "a regular Si atom, as a place where a carrier may trap itself, 2.2 Å into the amorphous SiO₂ from interface 1, amorphous HfO₂ under amorphous SiO₂ (at Si136, which was bonded to four O)", "note": "In HSE06 these two charges are never the lowest together. ", "HSE06": 5.77, "HISS": 6.53, "TASK": 5.41}, {"member": "a regular Si atom, as a place where a carrier may trap itself, 2.9 Å into the amorphous SiO₂ from interface 1, amorphous HfO₂ under amorphous SiO₂ (at Si122, which was bonded to four O)", "note": "In HSE06 these two charges are never the lowest together. In r²SCAN charge −2 lies 0.54 eV lower, by its relaxation alone, once the defect has moved to a site nearby, which r²SCAN's values leave out and the other functionals' include. So its levels and U with that charge don't compare with theirs. A cell of twice the area moves HSE06's energy of charge −2 by -0.64 eV, so the values aren't converged to better than that.", "HSE06": 6.28, "HISS": 7.02, "TASK": 5.97, "r²SCAN": 5.36}], "agreement": {"margin": 0.05, "HISS against HSE06": {"on_each_member's_sign": {"agree": 3, "disagree": 0}, "on_each_pair's_order": {"agree": 3, "disagree": 0}, "mean_difference": 0.72, "mean_absolute_difference_as_percent_of_the_mean_size": 12.6, "mean_absolute_difference_in_changes_between_members_as_percent_of_their_mean_size": 8.5}, "TASK against HSE06": {"on_each_member's_sign": {"agree": 3, "disagree": 0}, "on_each_pair's_order": {"agree": 3, "disagree": 0}, "mean_difference": -0.363, "mean_absolute_difference_as_percent_of_the_mean_size": 6.4, "mean_absolute_difference_in_changes_between_members_as_percent_of_their_mean_size": 9.4}, "r²SCAN against HSE06": {"on_each_member's_sign": {"agree": 2, "disagree": 0}, "on_each_pair's_order": {"agree": 1, "disagree": 0}, "mean_difference": -0.875, "mean_absolute_difference_as_percent_of_the_mean_size": 15.4, "mean_absolute_difference_in_changes_between_members_as_percent_of_their_mean_size": 7.7}}}, {"quantity": "the level −1/−2, in eV over the valence edge of amorphous HfO₂", "methods_and_checks": ["Plane-wave PAW DFT, with waves that fade out about a cutoff of 510 eV and end at 561, the one k-point (¼, ¼, ¼) and 0.01 eV of Gaussian smearing. The meta-GGA r²SCAN and the screened hybrid HSE06 each relaxed all the atoms, at a fixed lattice. Each cell is a periodic stack of 200 to 350 atoms or so, and a charge's images are corrected for in a model of layered dielectrics. Each charge has the lowest form that a search found near that site with the charge kept at the defect. Where a level lies outside the stack's gap, one of its charges is only metastable, and may lie several eV over a form that gives its carrier to the bands. A layer's band edges are calculated apart, in the same functional on a k-mesh, and lined up by the potential at its inner atoms. They are the bulk material's, and lack a thin layer's confinement, though a monolayer's are those of the lone sheet. A crystal's have r²SCAN's shift from spin–orbit coupling, which nothing else has, and a glass's lie in the tails of its bands. Against 10 measured levels of dangling bonds at Si and SiC under SiO₂, HSE06 was 0.58 eV off on average (28% of the gap). That failed our check, as it did no better between like cases than predicting no change. On Si its +1/0 levels were on average 0.31 eV too low (28%), and its 0/−1 levels 0.13 eV too high (12%). On SiC those of a C adatom over a second-layer C, which may not be the measured centre, were 2.01 eV too high (62%). Against 46 measured levels of main-group defects in bulk crystals, placed in the middle of such stacks' channels, HSE06 gave a value for 43, and was 0.13 eV off on average (7% of the gap). That missed our marks, but beat predicting no change between like cases. Against 24 measured levels of transition metals placed likewise, HSE06 was 0.18 eV off on average (13% of the gap). That passed our check. Against 9 measured levels in insulators, which are less surely assigned, HSE06 gave a value for 7, and was 0.54 eV off on average (8% of the insulator's calculated gap), mostly too low. That missed our marks, but beat predicting no change between like cases. Against 36 measured valence offsets at insulators, HSE06 was 0.73 eV off on average (36% of their size), mostly too low. That missed our marks, but beat predicting no change between like cases. HSE06's isotropic hyperfine couplings were a median of 22% from 9 measured ones. That missed our marks, but beat predicting no change between like cases."], "members": [{"member": "a regular Hf atom, as a place where a carrier may trap itself, 1.7 Å into the amorphous HfO₂ from interface 1, amorphous HfO₂ under amorphous SiO₂ (at Hf10, which was bonded to six O)", "HSE06": 5.49, "HISS": 6.31, "TASK": 4.91, "r²SCAN": 4.7}, {"member": "a regular Si atom, as a place where a carrier may trap itself, 2.2 Å into the amorphous SiO₂ from interface 1, amorphous HfO₂ under amorphous SiO₂ (at Si136, which was bonded to four O)", "note": "In HSE06 these two charges are never the lowest together. ", "HSE06": 5.3, "HISS": 6.14, "TASK": 5.22}, {"member": "a regular Si atom, as a place where a carrier may trap itself, 2.9 Å into the amorphous SiO₂ from interface 1, amorphous HfO₂ under amorphous SiO₂ (at Si122, which was bonded to four O)", "note": "In HSE06 these two charges are never the lowest together. In r²SCAN charge −2 lies 0.54 eV lower, by its relaxation alone, once the defect has moved to a site nearby, which r²SCAN's values leave out and the other functionals' include. So its levels and U with that charge don't compare with theirs. A cell of twice the area moves HSE06's energy of charge −2 by -0.64 eV, so the values aren't converged to better than that.", "HSE06": 5.69, "HISS": 6.53, "TASK": 5.79, "r²SCAN": 5.01}], "agreement": {"margin": 0.05, "HISS against HSE06": {"on_each_member's_sign": {"agree": 3, "disagree": 0}, "on_each_pair's_order": {"agree": 3, "disagree": 0}, "mean_difference": 0.833, "mean_absolute_difference_as_percent_of_the_mean_size": 15.2, "mean_absolute_difference_in_changes_between_members_as_percent_of_their_mean_size": 5.1}, "TASK against HSE06": {"on_each_member's_sign": {"agree": 3, "disagree": 0}, "on_each_pair's_order": {"agree": 2, "disagree": 1}, "mean_difference": -0.187, "mean_absolute_difference_as_percent_of_the_mean_size": 4.6, "mean_absolute_difference_in_changes_between_members_as_percent_of_their_mean_size": 174.4}, "r²SCAN against HSE06": {"on_each_member's_sign": {"agree": 2, "disagree": 0}, "on_each_pair's_order": {"agree": 1, "disagree": 0}, "mean_difference": -0.735, "mean_absolute_difference_as_percent_of_the_mean_size": 13.1, "mean_absolute_difference_in_changes_between_members_as_percent_of_their_mean_size": 55.0}}}, {"quantity": "the formation energy of charge −1, in eV, with atoms exchanged with their elements and the Fermi level at the valence edge of amorphous HfO₂", "methods_and_checks": ["Plane-wave PAW DFT, with waves that fade out about a cutoff of 510 eV and end at 561, the one k-point (¼, ¼, ¼) and 0.01 eV of Gaussian smearing. The meta-GGA r²SCAN and the screened hybrid HSE06 each relaxed all the atoms, at a fixed lattice. Each cell is a periodic stack of 200 to 350 atoms or so, and a charge's images are corrected for in a model of layered dielectrics. Each charge has the lowest form that a search found near that site with the charge kept at the defect. Where a level lies outside the stack's gap, one of its charges is only metastable, and may lie several eV over a form that gives its carrier to the bands. A layer's band edges are calculated apart, in the same functional on a k-mesh, and lined up by the potential at its inner atoms. They are the bulk material's, and lack a thin layer's confinement, though a monolayer's are those of the lone sheet. A crystal's have r²SCAN's shift from spin–orbit coupling, which nothing else has, and a glass's lie in the tails of its bands. Against 10 measured levels of dangling bonds at Si and SiC under SiO₂, HSE06 was 0.58 eV off on average (28% of the gap). That failed our check, as it did no better between like cases than predicting no change. On Si its +1/0 levels were on average 0.31 eV too low (28%), and its 0/−1 levels 0.13 eV too high (12%). On SiC those of a C adatom over a second-layer C, which may not be the measured centre, were 2.01 eV too high (62%). Against 46 measured levels of main-group defects in bulk crystals, placed in the middle of such stacks' channels, HSE06 gave a value for 43, and was 0.13 eV off on average (7% of the gap). That missed our marks, but beat predicting no change between like cases. Against 24 measured levels of transition metals placed likewise, HSE06 was 0.18 eV off on average (13% of the gap). That passed our check. Against 9 measured levels in insulators, which are less surely assigned, HSE06 gave a value for 7, and was 0.54 eV off on average (8% of the insulator's calculated gap), mostly too low. That missed our marks, but beat predicting no change between like cases. Against 36 measured valence offsets at insulators, HSE06 was 0.73 eV off on average (36% of their size), mostly too low. That missed our marks, but beat predicting no change between like cases. HSE06's isotropic hyperfine couplings were a median of 22% from 9 measured ones. That missed our marks, but beat predicting no change between like cases."], "members": [{"member": "a regular Hf atom, as a place where a carrier may trap itself, 1.7 Å into the amorphous HfO₂ from interface 1, amorphous HfO₂ under amorphous SiO₂ (at Hf10, which was bonded to six O)", "HSE06": 5.11, "HISS": 5.77, "r²SCAN": 4.28}, {"member": "a regular Si atom, as a place where a carrier may trap itself, 2.2 Å into the amorphous SiO₂ from interface 1, amorphous HfO₂ under amorphous SiO₂ (at Si136, which was bonded to four O)", "HSE06": 5.77, "HISS": 6.53}, {"member": "a regular Si atom, as a place where a carrier may trap itself, 2.9 Å into the amorphous SiO₂ from interface 1, amorphous HfO₂ under amorphous SiO₂ (at Si122, which was bonded to four O)", "note": "In r²SCAN charge −2 lies 0.54 eV lower, by its relaxation alone, once the defect has moved to a site nearby, which r²SCAN's values leave out and the other functionals' include. So its levels and U with that charge don't compare with theirs. A cell of twice the area moves HSE06's energy of charge −2 by -0.64 eV, so the values aren't converged to better than that.", "HSE06": 6.28, "HISS": 7.02, "r²SCAN": 5.36}], "agreement": {"margin": 0.05, "all methods": {"on_each_member's_sign": {"agree": 3, "disagree": 0}, "on_each_pair's_order": {"agree": 3, "disagree": 0}}, "HISS against HSE06": {"on_each_member's_sign": {"agree": 3, "disagree": 0}, "on_each_pair's_order": {"agree": 3, "disagree": 0}, "mean_difference": 0.72, "mean_absolute_difference_as_percent_of_the_mean_size": 12.6, "mean_absolute_difference_in_changes_between_members_as_percent_of_their_mean_size": 8.5}, "r²SCAN against HSE06": {"on_each_member's_sign": {"agree": 2, "disagree": 0}, "on_each_pair's_order": {"agree": 1, "disagree": 0}, "mean_difference": -0.875, "mean_absolute_difference_as_percent_of_the_mean_size": 15.4, "mean_absolute_difference_in_changes_between_members_as_percent_of_their_mean_size": 7.7}}}, {"quantity": "the formation energy of charge −2, in eV, with atoms exchanged with their elements and the Fermi level at the valence edge of amorphous HfO₂", "methods_and_checks": ["Plane-wave PAW DFT, with waves that fade out about a cutoff of 510 eV and end at 561, the one k-point (¼, ¼, ¼) and 0.01 eV of Gaussian smearing. The meta-GGA r²SCAN and the screened hybrid HSE06 each relaxed all the atoms, at a fixed lattice. Each cell is a periodic stack of 200 to 350 atoms or so, and a charge's images are corrected for in a model of layered dielectrics. Each charge has the lowest form that a search found near that site with the charge kept at the defect. Where a level lies outside the stack's gap, one of its charges is only metastable, and may lie several eV over a form that gives its carrier to the bands. A layer's band edges are calculated apart, in the same functional on a k-mesh, and lined up by the potential at its inner atoms. They are the bulk material's, and lack a thin layer's confinement, though a monolayer's are those of the lone sheet. A crystal's have r²SCAN's shift from spin–orbit coupling, which nothing else has, and a glass's lie in the tails of its bands. Against 10 measured levels of dangling bonds at Si and SiC under SiO₂, HSE06 was 0.58 eV off on average (28% of the gap). That failed our check, as it did no better between like cases than predicting no change. On Si its +1/0 levels were on average 0.31 eV too low (28%), and its 0/−1 levels 0.13 eV too high (12%). On SiC those of a C adatom over a second-layer C, which may not be the measured centre, were 2.01 eV too high (62%). Against 46 measured levels of main-group defects in bulk crystals, placed in the middle of such stacks' channels, HSE06 gave a value for 43, and was 0.13 eV off on average (7% of the gap). That missed our marks, but beat predicting no change between like cases. Against 24 measured levels of transition metals placed likewise, HSE06 was 0.18 eV off on average (13% of the gap). That passed our check. Against 9 measured levels in insulators, which are less surely assigned, HSE06 gave a value for 7, and was 0.54 eV off on average (8% of the insulator's calculated gap), mostly too low. That missed our marks, but beat predicting no change between like cases. Against 36 measured valence offsets at insulators, HSE06 was 0.73 eV off on average (36% of their size), mostly too low. That missed our marks, but beat predicting no change between like cases. HSE06's isotropic hyperfine couplings were a median of 22% from 9 measured ones. That missed our marks, but beat predicting no change between like cases."], "members": [{"member": "a regular Hf atom, as a place where a carrier may trap itself, 1.7 Å into the amorphous HfO₂ from interface 1, amorphous HfO₂ under amorphous SiO₂ (at Hf10, which was bonded to six O)", "HSE06": 10.61, "HISS": 12.07, "r²SCAN": 8.98}, {"member": "a regular Si atom, as a place where a carrier may trap itself, 2.2 Å into the amorphous SiO₂ from interface 1, amorphous HfO₂ under amorphous SiO₂ (at Si136, which was bonded to four O)", "HSE06": 11.08, "HISS": 12.67}, {"member": "a regular Si atom, as a place where a carrier may trap itself, 2.9 Å into the amorphous SiO₂ from interface 1, amorphous HfO₂ under amorphous SiO₂ (at Si122, which was bonded to four O)", "note": "In r²SCAN charge −2 lies 0.54 eV lower, by its relaxation alone, once the defect has moved to a site nearby, which r²SCAN's values leave out and the other functionals' include. So its levels and U with that charge don't compare with theirs. A cell of twice the area moves HSE06's energy of charge −2 by -0.64 eV, so the values aren't converged to better than that.", "HSE06": 11.97, "HISS": 13.55, "r²SCAN": 10.36}], "agreement": {"margin": 0.05, "all methods": {"on_each_member's_sign": {"agree": 3, "disagree": 0}, "on_each_pair's_order": {"agree": 3, "disagree": 0}}, "HISS against HSE06": {"on_each_member's_sign": {"agree": 3, "disagree": 0}, "on_each_pair's_order": {"agree": 3, "disagree": 0}, "mean_difference": 1.54, "mean_absolute_difference_as_percent_of_the_mean_size": 13.8, "mean_absolute_difference_in_changes_between_members_as_percent_of_their_mean_size": 9.6}, "r²SCAN against HSE06": {"on_each_member's_sign": {"agree": 2, "disagree": 0}, "on_each_pair's_order": {"agree": 1, "disagree": 0}, "mean_difference": -1.62, "mean_absolute_difference_as_percent_of_the_mean_size": 14.3, "mean_absolute_difference_in_changes_between_members_as_percent_of_their_mean_size": 1.5}}}, {"quantity": "the level +1/0, in eV over the valence edge of amorphous HfO₂", "methods_and_checks": ["Plane-wave PAW DFT, with waves that fade out about a cutoff of 510 eV and end at 561, the one k-point (¼, ¼, ¼) and 0.01 eV of Gaussian smearing. The meta-GGA r²SCAN and the screened hybrid HSE06 each relaxed all the atoms, at a fixed lattice. Each cell is a periodic stack of 200 to 350 atoms or so, and a charge's images are corrected for in a model of layered dielectrics. Each charge has the lowest form that a search found near that site with the charge kept at the defect. Where a level lies outside the stack's gap, one of its charges is only metastable, and may lie several eV over a form that gives its carrier to the bands. A layer's band edges are calculated apart, in the same functional on a k-mesh, and lined up by the potential at its inner atoms. They are the bulk material's, and lack a thin layer's confinement, though a monolayer's are those of the lone sheet. A crystal's have r²SCAN's shift from spin–orbit coupling, which nothing else has, and a glass's lie in the tails of its bands. Against 10 measured levels of dangling bonds at Si and SiC under SiO₂, HSE06 was 0.58 eV off on average (28% of the gap). That failed our check, as it did no better between like cases than predicting no change. On Si its +1/0 levels were on average 0.31 eV too low (28%), and its 0/−1 levels 0.13 eV too high (12%). On SiC those of a C adatom over a second-layer C, which may not be the measured centre, were 2.01 eV too high (62%). Against 46 measured levels of main-group defects in bulk crystals, placed in the middle of such stacks' channels, HSE06 gave a value for 43, and was 0.13 eV off on average (7% of the gap). That missed our marks, but beat predicting no change between like cases. Against 24 measured levels of transition metals placed likewise, HSE06 was 0.18 eV off on average (13% of the gap). That passed our check. Against 9 measured levels in insulators, which are less surely assigned, HSE06 gave a value for 7, and was 0.54 eV off on average (8% of the insulator's calculated gap), mostly too low. That missed our marks, but beat predicting no change between like cases. Against 36 measured valence offsets at insulators, HSE06 was 0.73 eV off on average (36% of their size), mostly too low. That missed our marks, but beat predicting no change between like cases. HSE06's isotropic hyperfine couplings were a median of 22% from 9 measured ones. That missed our marks, but beat predicting no change between like cases."], "members": [{"member": "a regular O atom, as a place where a carrier may trap itself, 0.6 Å into the amorphous HfO₂ from interface 2, amorphous HfO₂ over amorphous SiO₂ (at O216, which was bonded to one Hf and one Si)", "HSE06": 0.21, "HISS": 0.66, "TASK": -0.53}, {"member": "a regular O atom, as a place where a carrier may trap itself, 1.1 Å into the amorphous HfO₂ from interface 1, amorphous HfO₂ under amorphous SiO₂ (at O210, which was bonded to two Hf)", "note": "In HSE06 these two charges are never the lowest together.", "HSE06": 0.13, "HISS": 0.6, "TASK": -0.61}, {"member": "a regular O atom, as a place where a carrier may trap itself, 4.6 Å into the amorphous HfO₂ from interface 2, amorphous HfO₂ over amorphous SiO₂ (at O186, which was bonded to two Hf)", "note": "In HSE06 these two charges are never the lowest together. In HSE06's charge +3 and +2 every held start rebonded, so that the defect left the site at which it was made, or spread into the glass. A level to a charge that stayed includes that rearrangement, which needn't be undone when the carrier returns. ", "HSE06": 0.39, "HISS": 0.89, "TASK": -0.31}], "agreement": {"margin": 0.05, "HISS against HSE06": {"on_each_member's_sign": {"agree": 3, "disagree": 0}, "on_each_pair's_order": {"agree": 3, "disagree": 0}, "mean_difference": 0.473, "mean_absolute_difference_as_percent_of_the_mean_size": 194.5, "mean_absolute_difference_in_changes_between_members_as_percent_of_their_mean_size": 19.2}, "TASK against HSE06": {"on_each_member's_sign": {"agree": 0, "disagree": 3}, "on_each_pair's_order": {"agree": 3, "disagree": 0}, "mean_difference": -0.727, "mean_absolute_difference_as_percent_of_the_mean_size": 298.6, "mean_absolute_difference_in_changes_between_members_as_percent_of_their_mean_size": 15.4}}}, {"quantity": "the formation energy of charge +1, in eV, with atoms exchanged with their elements and the Fermi level at the valence edge of amorphous HfO₂", "methods_and_checks": ["Plane-wave PAW DFT, with waves that fade out about a cutoff of 510 eV and end at 561, the one k-point (¼, ¼, ¼) and 0.01 eV of Gaussian smearing. The meta-GGA r²SCAN and the screened hybrid HSE06 each relaxed all the atoms, at a fixed lattice. Each cell is a periodic stack of 200 to 350 atoms or so, and a charge's images are corrected for in a model of layered dielectrics. Each charge has the lowest form that a search found near that site with the charge kept at the defect. Where a level lies outside the stack's gap, one of its charges is only metastable, and may lie several eV over a form that gives its carrier to the bands. A layer's band edges are calculated apart, in the same functional on a k-mesh, and lined up by the potential at its inner atoms. They are the bulk material's, and lack a thin layer's confinement, though a monolayer's are those of the lone sheet. A crystal's have r²SCAN's shift from spin–orbit coupling, which nothing else has, and a glass's lie in the tails of its bands. Against 10 measured levels of dangling bonds at Si and SiC under SiO₂, HSE06 was 0.58 eV off on average (28% of the gap). That failed our check, as it did no better between like cases than predicting no change. On Si its +1/0 levels were on average 0.31 eV too low (28%), and its 0/−1 levels 0.13 eV too high (12%). On SiC those of a C adatom over a second-layer C, which may not be the measured centre, were 2.01 eV too high (62%). Against 46 measured levels of main-group defects in bulk crystals, placed in the middle of such stacks' channels, HSE06 gave a value for 43, and was 0.13 eV off on average (7% of the gap). That missed our marks, but beat predicting no change between like cases. Against 24 measured levels of transition metals placed likewise, HSE06 was 0.18 eV off on average (13% of the gap). That passed our check. Against 9 measured levels in insulators, which are less surely assigned, HSE06 gave a value for 7, and was 0.54 eV off on average (8% of the insulator's calculated gap), mostly too low. That missed our marks, but beat predicting no change between like cases. Against 36 measured valence offsets at insulators, HSE06 was 0.73 eV off on average (36% of their size), mostly too low. That missed our marks, but beat predicting no change between like cases. HSE06's isotropic hyperfine couplings were a median of 22% from 9 measured ones. That missed our marks, but beat predicting no change between like cases."], "members": [{"member": "a regular O atom, as a place where a carrier may trap itself, 0.6 Å into the amorphous HfO₂ from interface 2, amorphous HfO₂ over amorphous SiO₂ (at O216, which was bonded to one Hf and one Si)", "HSE06": -0.21, "HISS": -0.66}, {"member": "a regular O atom, as a place where a carrier may trap itself, 1.1 Å into the amorphous HfO₂ from interface 1, amorphous HfO₂ under amorphous SiO₂ (at O210, which was bonded to two Hf)", "HSE06": -0.13, "HISS": -0.6}, {"member": "a regular O atom, as a place where a carrier may trap itself, 4.6 Å into the amorphous HfO₂ from interface 2, amorphous HfO₂ over amorphous SiO₂ (at O186, which was bonded to two Hf)", "note": "In HSE06's charge +3 and +2 every held start rebonded, so that the defect left the site at which it was made, or spread into the glass. A level to a charge that stayed includes that rearrangement, which needn't be undone when the carrier returns. ", "HSE06": -0.39, "HISS": -0.89}], "agreement": {"margin": 0.05, "HISS against HSE06": {"on_each_member's_sign": {"agree": 3, "disagree": 0}, "on_each_pair's_order": {"agree": 3, "disagree": 0}, "mean_difference": -0.473, "mean_absolute_difference_as_percent_of_the_mean_size": 194.5, "mean_absolute_difference_in_changes_between_members_as_percent_of_their_mean_size": 19.2}}}, {"quantity": "the level +2/+1, in eV over the valence edge of amorphous HfO₂", "methods_and_checks": ["Plane-wave PAW DFT, with waves that fade out about a cutoff of 510 eV and end at 561, the one k-point (¼, ¼, ¼) and 0.01 eV of Gaussian smearing. The meta-GGA r²SCAN and the screened hybrid HSE06 each relaxed all the atoms, at a fixed lattice. Each cell is a periodic stack of 200 to 350 atoms or so, and a charge's images are corrected for in a model of layered dielectrics. Each charge has the lowest form that a search found near that site with the charge kept at the defect. Where a level lies outside the stack's gap, one of its charges is only metastable, and may lie several eV over a form that gives its carrier to the bands. A layer's band edges are calculated apart, in the same functional on a k-mesh, and lined up by the potential at its inner atoms. They are the bulk material's, and lack a thin layer's confinement, though a monolayer's are those of the lone sheet. A crystal's have r²SCAN's shift from spin–orbit coupling, which nothing else has, and a glass's lie in the tails of its bands. Against 10 measured levels of dangling bonds at Si and SiC under SiO₂, HSE06 was 0.58 eV off on average (28% of the gap). That failed our check, as it did no better between like cases than predicting no change. On Si its +1/0 levels were on average 0.31 eV too low (28%), and its 0/−1 levels 0.13 eV too high (12%). On SiC those of a C adatom over a second-layer C, which may not be the measured centre, were 2.01 eV too high (62%). Against 46 measured levels of main-group defects in bulk crystals, placed in the middle of such stacks' channels, HSE06 gave a value for 43, and was 0.13 eV off on average (7% of the gap). That missed our marks, but beat predicting no change between like cases. Against 24 measured levels of transition metals placed likewise, HSE06 was 0.18 eV off on average (13% of the gap). That passed our check. Against 9 measured levels in insulators, which are less surely assigned, HSE06 gave a value for 7, and was 0.54 eV off on average (8% of the insulator's calculated gap), mostly too low. That missed our marks, but beat predicting no change between like cases. Against 36 measured valence offsets at insulators, HSE06 was 0.73 eV off on average (36% of their size), mostly too low. That missed our marks, but beat predicting no change between like cases. HSE06's isotropic hyperfine couplings were a median of 22% from 9 measured ones. That missed our marks, but beat predicting no change between like cases."], "members": [{"member": "a regular O atom, as a place where a carrier may trap itself, 1.1 Å into the amorphous HfO₂ from interface 1, amorphous HfO₂ under amorphous SiO₂ (at O210, which was bonded to two Hf)", "note": "In HSE06 these two charges are never the lowest together.", "HSE06": 0.57, "HISS": 0.96, "TASK": -0.44}, {"member": "a regular O atom, as a place where a carrier may trap itself, 4.6 Å into the amorphous HfO₂ from interface 2, amorphous HfO₂ over amorphous SiO₂ (at O186, which was bonded to two Hf)", "note": "In HSE06 these two charges are never the lowest together. In HSE06's charge +3 and +2 every held start rebonded, so that the defect left the site at which it was made, or spread into the glass. A level to a charge that stayed includes that rearrangement, which needn't be undone when the carrier returns. ", "HSE06": 1.22, "HISS": 1.58, "TASK": 0.56}], "agreement": {"margin": 0.05, "HISS against HSE06": {"on_each_member's_sign": {"agree": 2, "disagree": 0}, "on_each_pair's_order": {"agree": 1, "disagree": 0}, "mean_difference": 0.375, "mean_absolute_difference_as_percent_of_the_mean_size": 41.9, "mean_absolute_difference_in_changes_between_members_as_percent_of_their_mean_size": 4.6}, "TASK against HSE06": {"on_each_member's_sign": {"agree": 1, "disagree": 1}, "on_each_pair's_order": {"agree": 1, "disagree": 0}, "mean_difference": -0.835, "mean_absolute_difference_as_percent_of_the_mean_size": 93.3, "mean_absolute_difference_in_changes_between_members_as_percent_of_their_mean_size": 53.8}}}, {"quantity": "the level +2/0, in eV over the valence edge of amorphous HfO₂", "methods_and_checks": ["Plane-wave PAW DFT, with waves that fade out about a cutoff of 510 eV and end at 561, the one k-point (¼, ¼, ¼) and 0.01 eV of Gaussian smearing. The meta-GGA r²SCAN and the screened hybrid HSE06 each relaxed all the atoms, at a fixed lattice. Each cell is a periodic stack of 200 to 350 atoms or so, and a charge's images are corrected for in a model of layered dielectrics. Each charge has the lowest form that a search found near that site with the charge kept at the defect. Where a level lies outside the stack's gap, one of its charges is only metastable, and may lie several eV over a form that gives its carrier to the bands. A layer's band edges are calculated apart, in the same functional on a k-mesh, and lined up by the potential at its inner atoms. They are the bulk material's, and lack a thin layer's confinement, though a monolayer's are those of the lone sheet. A crystal's have r²SCAN's shift from spin–orbit coupling, which nothing else has, and a glass's lie in the tails of its bands. Against 10 measured levels of dangling bonds at Si and SiC under SiO₂, HSE06 was 0.58 eV off on average (28% of the gap). That failed our check, as it did no better between like cases than predicting no change. On Si its +1/0 levels were on average 0.31 eV too low (28%), and its 0/−1 levels 0.13 eV too high (12%). On SiC those of a C adatom over a second-layer C, which may not be the measured centre, were 2.01 eV too high (62%). Against 46 measured levels of main-group defects in bulk crystals, placed in the middle of such stacks' channels, HSE06 gave a value for 43, and was 0.13 eV off on average (7% of the gap). That missed our marks, but beat predicting no change between like cases. Against 24 measured levels of transition metals placed likewise, HSE06 was 0.18 eV off on average (13% of the gap). That passed our check. Against 9 measured levels in insulators, which are less surely assigned, HSE06 gave a value for 7, and was 0.54 eV off on average (8% of the insulator's calculated gap), mostly too low. That missed our marks, but beat predicting no change between like cases. Against 36 measured valence offsets at insulators, HSE06 was 0.73 eV off on average (36% of their size), mostly too low. That missed our marks, but beat predicting no change between like cases. HSE06's isotropic hyperfine couplings were a median of 22% from 9 measured ones. That missed our marks, but beat predicting no change between like cases."], "members": [{"member": "a regular O atom, as a place where a carrier may trap itself, 1.1 Å into the amorphous HfO₂ from interface 1, amorphous HfO₂ under amorphous SiO₂ (at O210, which was bonded to two Hf)", "HSE06": 0.35, "HISS": 0.78, "TASK": -0.52}, {"member": "a regular O atom, as a place where a carrier may trap itself, 4.6 Å into the amorphous HfO₂ from interface 2, amorphous HfO₂ over amorphous SiO₂ (at O186, which was bonded to two Hf)", "note": "In HSE06's charge +3 and +2 every held start rebonded, so that the defect left the site at which it was made, or spread into the glass. A level to a charge that stayed includes that rearrangement, which needn't be undone when the carrier returns. ", "HSE06": 0.81, "HISS": 1.24, "TASK": 0.12}], "agreement": {"margin": 0.05, "HISS against HSE06": {"on_each_member's_sign": {"agree": 2, "disagree": 0}, "on_each_pair's_order": {"agree": 1, "disagree": 0}, "mean_difference": 0.43, "mean_absolute_difference_as_percent_of_the_mean_size": 74.1, "mean_absolute_difference_in_changes_between_members_as_percent_of_their_mean_size": 0.0}, "TASK against HSE06": {"on_each_member's_sign": {"agree": 1, "disagree": 1}, "on_each_pair's_order": {"agree": 1, "disagree": 0}, "mean_difference": -0.78, "mean_absolute_difference_as_percent_of_the_mean_size": 134.5, "mean_absolute_difference_in_changes_between_members_as_percent_of_their_mean_size": 39.1}}}, {"quantity": "the formation energy of charge +2, in eV, with atoms exchanged with their elements and the Fermi level at the valence edge of amorphous HfO₂", "methods_and_checks": ["Plane-wave PAW DFT, with waves that fade out about a cutoff of 510 eV and end at 561, the one k-point (¼, ¼, ¼) and 0.01 eV of Gaussian smearing. The meta-GGA r²SCAN and the screened hybrid HSE06 each relaxed all the atoms, at a fixed lattice. Each cell is a periodic stack of 200 to 350 atoms or so, and a charge's images are corrected for in a model of layered dielectrics. Each charge has the lowest form that a search found near that site with the charge kept at the defect. Where a level lies outside the stack's gap, one of its charges is only metastable, and may lie several eV over a form that gives its carrier to the bands. A layer's band edges are calculated apart, in the same functional on a k-mesh, and lined up by the potential at its inner atoms. They are the bulk material's, and lack a thin layer's confinement, though a monolayer's are those of the lone sheet. A crystal's have r²SCAN's shift from spin–orbit coupling, which nothing else has, and a glass's lie in the tails of its bands. Against 10 measured levels of dangling bonds at Si and SiC under SiO₂, HSE06 was 0.58 eV off on average (28% of the gap). That failed our check, as it did no better between like cases than predicting no change. On Si its +1/0 levels were on average 0.31 eV too low (28%), and its 0/−1 levels 0.13 eV too high (12%). On SiC those of a C adatom over a second-layer C, which may not be the measured centre, were 2.01 eV too high (62%). Against 46 measured levels of main-group defects in bulk crystals, placed in the middle of such stacks' channels, HSE06 gave a value for 43, and was 0.13 eV off on average (7% of the gap). That missed our marks, but beat predicting no change between like cases. Against 24 measured levels of transition metals placed likewise, HSE06 was 0.18 eV off on average (13% of the gap). That passed our check. Against 9 measured levels in insulators, which are less surely assigned, HSE06 gave a value for 7, and was 0.54 eV off on average (8% of the insulator's calculated gap), mostly too low. That missed our marks, but beat predicting no change between like cases. Against 36 measured valence offsets at insulators, HSE06 was 0.73 eV off on average (36% of their size), mostly too low. That missed our marks, but beat predicting no change between like cases. HSE06's isotropic hyperfine couplings were a median of 22% from 9 measured ones. That missed our marks, but beat predicting no change between like cases."], "members": [{"member": "a regular O atom, as a place where a carrier may trap itself, 1.1 Å into the amorphous HfO₂ from interface 1, amorphous HfO₂ under amorphous SiO₂ (at O210, which was bonded to two Hf)", "HSE06": -0.7, "HISS": -1.56}, {"member": "a regular O atom, as a place where a carrier may trap itself, 4.6 Å into the amorphous HfO₂ from interface 2, amorphous HfO₂ over amorphous SiO₂ (at O186, which was bonded to two Hf)", "note": "In HSE06's charge +3 and +2 every held start rebonded, so that the defect left the site at which it was made, or spread into the glass. A level to a charge that stayed includes that rearrangement, which needn't be undone when the carrier returns. ", "HSE06": -1.61, "HISS": -2.47}], "agreement": {"margin": 0.05, "HISS against HSE06": {"on_each_member's_sign": {"agree": 2, "disagree": 0}, "on_each_pair's_order": {"agree": 1, "disagree": 0}, "mean_difference": -0.86, "mean_absolute_difference_as_percent_of_the_mean_size": 74.5, "mean_absolute_difference_in_changes_between_members_as_percent_of_their_mean_size": 0.0}}}, {"quantity": "the level 0/−2, in eV over the valence edge of amorphous HfO₂", "methods_and_checks": ["Plane-wave PAW DFT, with waves that fade out about a cutoff of 510 eV and end at 561, the one k-point (¼, ¼, ¼) and 0.01 eV of Gaussian smearing. The meta-GGA r²SCAN and the screened hybrid HSE06 each relaxed all the atoms, at a fixed lattice. Each cell is a periodic stack of 200 to 350 atoms or so, and a charge's images are corrected for in a model of layered dielectrics. Each charge has the lowest form that a search found near that site with the charge kept at the defect. Where a level lies outside the stack's gap, one of its charges is only metastable, and may lie several eV over a form that gives its carrier to the bands. A layer's band edges are calculated apart, in the same functional on a k-mesh, and lined up by the potential at its inner atoms. They are the bulk material's, and lack a thin layer's confinement, though a monolayer's are those of the lone sheet. A crystal's have r²SCAN's shift from spin–orbit coupling, which nothing else has, and a glass's lie in the tails of its bands. Against 10 measured levels of dangling bonds at Si and SiC under SiO₂, HSE06 was 0.58 eV off on average (28% of the gap). That failed our check, as it did no better between like cases than predicting no change. On Si its +1/0 levels were on average 0.31 eV too low (28%), and its 0/−1 levels 0.13 eV too high (12%). On SiC those of a C adatom over a second-layer C, which may not be the measured centre, were 2.01 eV too high (62%). Against 46 measured levels of main-group defects in bulk crystals, placed in the middle of such stacks' channels, HSE06 gave a value for 43, and was 0.13 eV off on average (7% of the gap). That missed our marks, but beat predicting no change between like cases. Against 24 measured levels of transition metals placed likewise, HSE06 was 0.18 eV off on average (13% of the gap). That passed our check. Against 9 measured levels in insulators, which are less surely assigned, HSE06 gave a value for 7, and was 0.54 eV off on average (8% of the insulator's calculated gap), mostly too low. That missed our marks, but beat predicting no change between like cases. Against 36 measured valence offsets at insulators, HSE06 was 0.73 eV off on average (36% of their size), mostly too low. That missed our marks, but beat predicting no change between like cases. HSE06's isotropic hyperfine couplings were a median of 22% from 9 measured ones. That missed our marks, but beat predicting no change between like cases."], "members": [{"member": "a regular Si atom, as a place where a carrier may trap itself, 2.2 Å into the amorphous SiO₂ from interface 1, amorphous HfO₂ under amorphous SiO₂ (at Si136, which was bonded to four O)", "HSE06": 5.54, "HISS": 6.34, "TASK": 5.31}, {"member": "a regular Si atom, as a place where a carrier may trap itself, 2.9 Å into the amorphous SiO₂ from interface 1, amorphous HfO₂ under amorphous SiO₂ (at Si122, which was bonded to four O)", "note": "In r²SCAN charge −2 lies 0.54 eV lower, by its relaxation alone, once the defect has moved to a site nearby, which r²SCAN's values leave out and the other functionals' include. So its levels and U with that charge don't compare with theirs. A cell of twice the area moves HSE06's energy of charge −2 by -0.64 eV, so the values aren't converged to better than that.", "HSE06": 5.99, "HISS": 6.78, "TASK": 5.88, "r²SCAN": 5.18}], "agreement": {"margin": 0.05, "HISS against HSE06": {"on_each_member's_sign": {"agree": 2, "disagree": 0}, "on_each_pair's_order": {"agree": 1, "disagree": 0}, "mean_difference": 0.795, "mean_absolute_difference_as_percent_of_the_mean_size": 13.8, "mean_absolute_difference_in_changes_between_members_as_percent_of_their_mean_size": 2.2}, "TASK against HSE06": {"on_each_member's_sign": {"agree": 2, "disagree": 0}, "on_each_pair's_order": {"agree": 1, "disagree": 0}, "mean_difference": -0.17, "mean_absolute_difference_as_percent_of_the_mean_size": 2.9, "mean_absolute_difference_in_changes_between_members_as_percent_of_their_mean_size": 26.7}}}]}